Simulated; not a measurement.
{"formula": "PbPdO2", "space_group": "Imma", "property": "orbital make-up of the electronic states", "method": {"name": "r²SCAN, with Löwdin's projections of the states", "program": "our DFT code", "known_error": "In our tests on 61 crystals, our DFT code and VASP agreed within 0.05 eV on a centre and 1 point on a share nine times in ten, but another choice of orbitals often changes a share by 10 to 60% of itself, and typically moves a centre by 0.1 eV, or by 0.3 for an early metal's d and 0.7 for a metal's p."}, "notes": ["Our DFT code projects the states on free atoms' orbitals, made orthogonal by Löwdin's method, and our own script averages over energy, so counts and shares are approximate.", "A shell's centre is the mean energy of the middle 80% of its filled states, over all its element's atoms, and its marks are the means around their 10% and 90% points. Its count includes its share of the bonds, so a formally empty shell has one too.", "What a shell has below the lowest energy that is counted, as in the 2s bands of N, O and F, is left out, so its count can be short.", "Energies are from the Fermi level, and states are counted down to −12 eV, or −17 for Pb 6s. A shell may have gaps between its marks, so its centre is a mean and needn't be a level. Weight in a distant band can pull a mark far out, and the centre too.", "Densities of states are of both spins, and are converged to about 5%, except beside narrow peaks and in dips. Those at the Fermi level are averaged over about 0.1 eV, so beside a steep edge they take in its tail.", "The rest of the states lies in shells that aren't named, such as most elements' outer s, or in no orbital, as between the atoms. Most metals' empty p shells aren't projected on, so their neighbours' counts and shares take in part of that weight.", "These states are calculated without spin–orbit coupling, which would split Pb 6p."], "caution": "The crystal's structure or ground state is in some doubt; see the notes after the results.", "structure": {"cell": {"a": 5.465, "b": 9.458, "c": 4.711}, "sites": [["Pb", "4e", 0, 0.25, 0.4778], ["Pd", "4a", 0, 0, 0], ["O", "8g", 0.25, 0.5998, 0.25]], "relaxed_in": "r²SCAN", "starting_structure": "a measured one from the Crystallography Open Database"}, "values": {"filled_shells": {"Pb 6s": {"electrons_per_atom": 1.7, "centre_eV": -7.41, "lower_mark_eV": -9.6, "upper_mark_eV": -2.1}, "Pb 6p": {"electrons_per_atom": 1.2, "centre_eV": -4.4, "lower_mark_eV": -7.2, "upper_mark_eV": -1.5}, "Pd 4d": {"electrons_per_atom": 8.5, "centre_eV": -3.19, "lower_mark_eV": -6.4, "upper_mark_eV": -1.5}, "O 2p": {"electrons_per_atom": 4.9, "centre_eV": -4.65, "lower_mark_eV": -7.4, "upper_mark_eV": -1.8}}, "states_at_the_fermi_level_per_eV_per_atom": 0.014, "mean_states_per_eV_per_atom_in_ranges_from_the_fermi_level": {"−1.5 to 0 eV": 0.22, "−0.3 to 0 eV": 0.013, "0 to 0.3 eV": 0.073, "0 to 1.5 eV": 0.27}, "shares_at_the_fermi_level_percent": {"Pd 4d": 52, "O 2p": 20, "Pb 6p": 13, "Pb 6s": 4, "the rest": 11}, "states_at_the_fermi_level_per_eV_per_atom_of_its_element": {"Pb 6s": 0.002, "Pb 6p": 0.007, "Pd 4d": 0.029, "O 2p": 0.006}}, "ground_state": {"method": "r²SCAN", "program": "our DFT code", "energy_above_hull_meV_per_atom": 0, "magnetic_order": "none"}, "notes_on_the_results": {"notes": ["Within 1.5 eV of the Fermi level the density of states, per eV and atom and averaged over about 0.1 eV, is highest (0.71) at the lower end of that range. Within 1.5 eV of the Fermi level it is lowest (0.010) at −0.05 eV.", "The remaining notes are on the crystal's structure and ground state.", "The ground state's bands, in r²SCAN, touch or overlap only slightly, and that functional can close a real gap."]}, "run_times": {"this_property": ["Our DFT code, r²SCAN single point with density of states (8 atoms, 9×9×9 k-mesh, 16×16×16 k-mesh for the density of states): 23 s on 16 vCPUs (AMD EPYC)."]}}